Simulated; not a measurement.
{"formula": "Ti8C4N", "space_group": "R-3m", "property": "optical response and colour of a metal", "method": {"name": "r²SCAN", "program": "dft", "known_error": "In our tests on 21 metals, its reflectance near 633 nm missed the measured one by 4 percentage points in the median, but by 19 to 28 in copper, TiN and AuAl₂, and in an earlier test by 38 in VN."}, "notes": ["The spectrum is that of independent particles, without local fields or spin–orbit coupling. The free electrons' damping isn't calculated, but taken as 0.1 eV. The transitions between bands are smeared by 0.1 eV, and their lifetimes, which would smooth peaks and dips, are left out.", "A reflectance is a flat surface's at normal incidence, and the colour is that of its mirror reflection in daylight. They and ε are means over polarisations. The film is free-standing and has that mean ε, and the sunlight is AM1.5G. The sphere is far smaller than the wavelength, and a value for a range is a mean over photon energy. The dip is the lowest clear local minimum from 390 to 750 nm, and its place is only rough.", "The lowest plasmon is taken as the first energy at which ε₁ rises through zero with an ε₂ under 2, or under 5 if that zero is sharp. The strongest peak of energy loss can lie far higher. Over 8 eV ε₁ often grazes zero, so the plasmon can be many eV wide, and another zero could have counted. Its energy hasn't been tested against measurement."], "structure": {"cell": {"a": 6.104, "c": 14.693}, "sites": [["Ti", "6c", 0, 0, 0.2553], ["Ti", "18h", 0.1616, 0.8384, 0.5872], ["C", "3a", 0, 0, 0], ["C", "9e", 0.5, 0, 0], ["N", "3b", 0, 0, 0.5]], "relaxed_in": "r²SCAN", "starting_structure": "a calculated one, made by putting other elements into a structure from the Materials Project or the Crystallography Open Database and relaxing it with the learned potential PET-OMat"}, "values": {"unscreened_plasma_energy_of_free_electrons_eV": 2.38, "least_unscreened_plasma_energy_over_polarisations_eV": 1.79, "polarisation_of_plasmon_and_onset": "across c", "lowest_plasmon_eV": 17.14, "interband_onset_eV": null, "reflectance_percent": {"450 nm": 40, "550 nm": 42, "633 nm": 50, "650 nm": 52}, "permittivity_at_633_nm": {"ε1": -0.88, "ε2": 15}, "dip_in_reflectance": {"wavelength_nm": 450, "reflectance_percent": 40}, "interband_ε2": {"0.5 eV": 77, "0.75 eV": 43, "1 eV": 25, "1.25 eV": 22, "1.5 eV": 22, "2 eV": 14, "3 eV": 14, "5 eV": 8.9}, "plasmonic_quality_−ε1/ε2_at_633_nm": 0.06, "colour_CIELAB": {"L*": 72, "a*": 3, "b*": 3, "C*": 4}, "sunlight_absorbed_by_an_opaque_piece_percent": 48, "daylight_through_a_10_nm_film_percent": 33, "width_of_hyperbolic_range_eV": 0.0, "absorption_of_a_small_sphere_in_water_um2_per_um3": {"400 to 700 nm": 15, "700 to 1350 nm": 6.0}, "mean_interband_ε2_from_800_to_2500_nm": 34}, "ground_state": {"method": "r²SCAN", "program": "dft", "energy_above_hull_meV_per_atom": 15, "magnetic_order": "none"}, "notes_on_the_results": {"notes": ["The DFT code found the electrons' ground state again for the spectrum, with its own PAW datasets, at the structure that an earlier build had relaxed. The spectrum's ε₁ includes, at each photon energy, the part from the empty bands above those that are summed, and from the atoms' cores where their datasets allow that.", "The free electrons' plasma energy is 2.38 eV (2.6 across c and 1.8 along c). The plasmon is given for light polarised across c, where the crystal conducts best. That polarisation's ε₁ first rises through zero at 1.28 eV, but with an ε₂ of 20 that is too damped to count as a plasmon. The lowest zero that is sharp, or has little loss, is the plasmon at 17.14 eV.", "Up to 8 eV, the mean ε₂ of the transitions between bands has a local peak of 11 at 6.1 eV. For light polarised across c, the ε₂ of the transitions between bands is already over 1 at 0.3 eV, the lowest energy that is looked at, so no onset is given. A clear window, in which it stays under 1 just above the plasmon, is looked for only where the plasmon lies under 5 eV.", "At 633 nm, depending on the polarisation, it reflects 47% across c and 55% along c, a contrast of 9 points by the unrounded values.", "The absorption of a small sphere of it in water has no strong, clear peak between 0.5 and 5 eV, but rises to 50 μm² per μm³ by 5 eV. The sphere's plasmon needs ε₁ near −3.5 and a small ε₂.", "From 0.77 eV to 1.27 eV, ε₁ is negative for one polarisation and positive for another, and that is the widest of several such stretches. But to count as hyperbolic it has to be larger in size than ε₂ in both, and no such range is 0.05 eV wide. Within that stretch it comes nearest at 1.00 eV, where ε is −11 + 28i across c and 8.6 + 21i along c.", "ε₁ only grazes zero at the plasmon of 17.14 eV, so a small change in ε₁ would remove that crossing. At energies just above the plasmon it stays under 0.02, and it turns negative again at 17.31 eV. Its widest positive stretch after that is from 20.65 eV to the spectrum's end, at 24.00 eV."]}, "run_times": {"this_property": ["r²SCAN single point with independent-particle optics (13 atoms, 7×7×7 k-mesh, 91 empty bands, k·p interpolation between the k-points): 25 s on 16 vCPUs (Intel Xeon)."]}}